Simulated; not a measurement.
{"material": "Pnma TiB(210) on Pm-3m MgAg(110)", "family": "joints between two conductors", "design": {"substrate": "MgAg", "film": "TiB", "fit": 1}, "method": "One abrupt interface between two stoichiometric slabs in vacuum, at 0 K, with the film strained to the substrate. Indices are on the axes of each space group's standard setting. Each crystal was relaxed beforehand in r²SCAN+rVV10 in VASP. The learned potential PET-MAD ranked its faces and endings, and with D3 chose the arrangement, and but for magnetic metals and some other magnets set the film's thinning and inner displacements and each slab's far face, which DFT holds as they are. r²SCAN+rVV10 in our DFT code (PAW, 480 eV, dipole correction) relaxed up to 6 Å on each side of the interface, and the same atoms of each slab alone, for up to three pairs of endings. The values are those of the pair with the highest work of separation less the cost of its two cuts, which is the potential's less what the bare slabs gain in DFT.", "check_against_measurements": {"summary": "The works were compared with published values for 30 pairs. The 6 pairs of solid elements, whose values rest on estimated surface energies, were 0.27 J/m² off (root mean square), but the 24 of a metal on a carbide, nitride or boride, mostly measured as liquid drops and then raised by 28% (the median by which the solid metals' calculated surface energies exceed their liquids' measured surface tensions), were 1.3 J/m² too high on average, and their differences hardly beat predicting none (1.15 against 1.26 J/m²). The work functions of 41 faces, nearly all of elements, were 0.31 eV off, and 0.11 eV too low on average. Works between other compounds, and the distance, are unchecked. About a fifth of the library was added after this comparison: most of its magnets, ordered alloys and semimetals, every crystal of over 24 atoms, and those with Pr, Nd or a noble gas.", "properties": {"work of separation": {"bar": "missed, with an error in a change of 1.18 J/m², against a bar of 0.45 and 1.44 for predicting no change", "least_change_taken_as_resolved": "1.45 J/m²"}, "contact potential": {"bar": "missed, with an error in a change of 0.41 eV, against a bar of 0.30 and 0.82 for predicting no change", "least_change_taken_as_resolved": "0.45 eV"}}}, "warnings": ["Nothing tests how far the two crystals would react in time, or whether this interface could be grown. Other faces, endings or oxygen contents can give very different values."], "substrate": {"formula": "MgAg", "space_group": "Pm-3m", "lattice_lengths_A": [3.286, 3.286, 3.286], "face": "(110)", "cells_in_the_ending": 1, "outer_planes_before_relaxing": "MgAg, MgAg at 2.3 Å", "on_the_relaxed_bare_face": "each element's outermost atom lies at a depth of 0.0 Å for Mg and 0.2 Å for Ag", "bare_work_function_eV": 4.18}, "film": {"formula": "TiB", "space_group": "Pnma", "lattice_lengths_A": [6.101, 3.047, 4.554], "face": "(210)", "cells_in_the_ending": 1, "outer_planes_before_relaxing": "Ti₂B₂, Ti₂B₂ at 0.7 Å, Ti₂B₂ at 2.2 Å, Ti₂B₂ at 2.9 Å", "on_the_relaxed_bare_face": "each element's outermost atom lies at a depth of 0.0 Å for B and 0.1 Å for Ti", "note": "The lattice lengths are the unstrained crystal's, and the bare levels the strained film's.", "bare_work_function_eV": 4.28}, "fit": "2 cells of TiB(210) on 5 of MgAg(110), with [001] along [1-10], in 76.3 Å² and 146 atoms; the film is strained by +2.1% and −4.7% in the plane and +0.3% along its normal", "values": {"work_of_separation_J_per_m2": 2.32, "shortest_distance_across_A": 2.26, "contact_potential_eV": 0.1}, "standard_errors": {}, "definitions": {"work_of_separation_J_per_m2": "The energy to part the interface into two relaxed slabs, with the film still strained.", "shortest_distance_across_A": "The shortest distance between an atom of the substrate and one of the film.", "contact_potential_eV": "The film's work function less the substrate's, on the bare faces that join."}, "search": ["the learned potential PET-MAD, with D3's dispersion, relaxed 32 placings, and has a work of separation of 2.75 J/m² for this one", "MgAg ends, before relaxing and in one cell of its face, in MgAg, MgAg at 2.3 Å", "TiB ends, before relaxing and in one cell of its face, in Ti₂B₂, Ti₂B₂ at 0.7 Å, Ti₂B₂ at 2.2 Å, Ti₂B₂ at 2.9 Å"], "other_endings": [], "bonding": "shortest distance across 2.26 Å (B–Ag, the film's atom first); contacts within 1.17 times their covalent radii and 0.7 Å of both atoms' shortest: B–Ag 6.5 per nm² at 2.26–2.58 Å, B–Mg 5.2 per nm² at 2.41–2.62 Å, Ti–Ag 7.9 per nm² at 2.65–2.98 Å, Ti–Mg 13.1 per nm² at 2.88–3.22 Å", "structure": {"cell_A": [[0.0, 4.647, 0.0], [-16.429, 0.0, 0.0], [0.0, 0.0, 35.84]], "symbols": "Mg Ag Mg Ag Mg Ag Mg Ag Mg Ag Mg Ag Mg Ag Mg Ag Mg Ag Mg Ag Mg Ag Mg Ag Mg Ag Mg Ag Mg Ag Mg Ag Mg Ag Mg Ag Mg Ag Mg Ag Mg Ag Mg Ag Mg Ag Mg Ag Mg Ag B B Ti Ti Ti Ti B B B B Ti Ti Ti Ti B B B B Ti Ti Ti Ti B B B B Ti Ti Ti Ti B B B B Ti Ti Ti Ti B B B B Ti Ti Ti Ti B B B B Ti Ti Ti Ti B B B B Ti Ti Ti Ti B B B B Ti Ti Ti Ti B B B B Ti Ti Ti Ti B B B B Ti Ti Ti Ti B B B B Ti Ti Ti Ti B B", "substrate_atoms": 50, "positions_from_the_learned_potential_A": [[-13.14, 0.0, 6.56], [-11.5, 2.32, 6.78], [-13.14, 2.32, 8.99], [-11.5, 4.65, 8.92], [-13.14, 0.0, 11.26], [-11.5, 2.32, 11.26], [-13.08, 2.34, 13.48], [-11.49, 4.64, 13.45], [-13.08, 0.18, 15.7], [-11.45, 2.8, 15.92], [-9.86, 0.0, 6.56], [-8.21, 2.32, 6.78], [-9.86, 2.32, 8.99], [-8.21, 4.65, 8.92], [-9.86, 0.0, 11.26], [-8.21, 2.32, 11.26], [-9.92, 2.38, 13.42], [-8.22, 0.06, 13.56], [-9.96, 0.42, 15.71], [-8.5, 2.67, 15.65], [-6.57, 0.0, 6.56], [-4.93, 2.32, 6.78], [-6.57, 2.32, 8.99], [-4.93, 4.65, 8.92], [-6.57, 0.0, 11.26], [-4.93, 2.32, 11.26], [-6.61, 2.32, 13.56], [-4.95, 4.57, 13.82], [-6.8, 0.06, 16.13], [-5.22, 2.23, 15.9], [-3.28, 0.0, 6.56], [-1.64, 2.32, 6.78], [-3.29, 2.32, 8.99], [-1.64, 4.65, 8.92], [-3.29, 0.0, 11.26], [-1.64, 2.32, 11.26], [-3.31, 2.2, 13.64], [-1.62, 4.52, 13.68], [-3.1, 3.96, 16.14], [-1.59, 1.7, 15.89], [-16.43, 0.0, 6.56], [-14.78, 2.32, 6.78], [-16.43, 2.32, 8.99], [-14.79, 4.65, 8.92], [0.0, 0.0, 11.26], [-14.79, 2.32, 11.26], [-16.39, 2.25, 13.65], [-14.78, 4.61, 13.55], [-16.04, 4.56, 16.07], [-14.47, 2.39, 15.78], [-9.26, 0.18, 29.28], [-13.36, 3.44, 29.28], [-7.33, 3.6, 29.2], [-11.44, 0.03, 29.2], [-9.78, 2.38, 28.73], [-5.67, 1.24, 28.73], [-7.94, 1.06, 28.59], [-12.05, 2.56, 28.59], [-7.14, 0.2, 27.24], [-11.24, 3.42, 27.24], [-13.49, 3.55, 27.01], [-9.38, 0.06, 27.01], [-7.73, 2.4, 26.62], [-11.83, 1.22, 26.62], [-5.85, 1.1, 26.42], [-9.96, 2.52, 26.42], [-13.28, 0.21, 25.09], [-9.18, 3.41, 25.09], [-11.42, 3.55, 24.89], [-7.31, 0.06, 24.89], [-5.65, 2.39, 24.46], [-9.76, 1.23, 24.46], [-12.0, 1.1, 24.27], [-7.89, 2.52, 24.27], [-11.22, 0.2, 22.94], [-7.11, 3.42, 22.93], [-9.35, 3.54, 22.75], [-13.45, 0.06, 22.74], [-11.8, 2.37, 22.29], [-7.7, 1.23, 22.31], [-9.93, 1.08, 22.11], [-5.82, 2.54, 22.13], [-9.14, 0.18, 20.78], [-13.26, 3.4, 20.75], [-7.27, 3.55, 20.6], [-11.38, 0.03, 20.57], [-9.72, 2.35, 20.13], [-5.61, 1.26, 20.21], [-7.85, 1.08, 19.98], [-11.98, 2.49, 19.93], [-7.03, 0.22, 18.64], [-11.16, 3.33, 18.56], [-13.46, 3.48, 18.39], [-9.27, 0.01, 18.48], [-7.59, 2.39, 18.12], [-11.77, 1.12, 18.1], [-5.71, 1.14, 17.97], [-9.85, 2.37, 17.82], [-1.04, 0.18, 29.28], [-5.15, 3.44, 29.28], [-15.55, 3.6, 29.2], [-3.23, 0.03, 29.2], [-1.57, 2.38, 28.73], [-13.89, 1.24, 28.73], [-16.15, 1.06, 28.59], [-3.83, 2.56, 28.59], [-15.35, 0.2, 27.24], [-3.03, 3.42, 27.24], [-5.28, 3.55, 27.01], [-1.17, 0.06, 27.01], [-15.94, 2.4, 26.62], [-3.62, 1.22, 26.62], [-14.07, 1.1, 26.42], [-1.75, 2.52, 26.42], [-5.07, 0.21, 25.09], [-0.96, 3.41, 25.09], [-3.2, 3.55, 24.89], [-15.52, 0.06, 24.89], [-13.86, 2.39, 24.46], [-1.55, 1.23, 24.46], [-3.78, 1.1, 24.27], [-16.11, 2.52, 24.27], [-3.01, 0.2, 22.94], [-15.33, 3.42, 22.93], [-1.13, 3.56, 22.76], [-5.24, 0.07, 22.76], [-3.58, 2.4, 22.33], [-15.9, 1.23, 22.31], [-1.71, 1.1, 22.14], [-14.04, 2.52, 22.1], [-0.93, 0.21, 20.81], [-5.04, 3.45, 20.81], [-15.49, 3.55, 20.58], [-3.17, 0.11, 20.62], [-1.51, 2.42, 20.2], [-13.84, 1.21, 20.13], [-16.08, 1.09, 19.98], [-3.75, 2.57, 20.01], [-15.33, 0.19, 18.59], [-2.97, 3.49, 18.67], [-5.19, 3.57, 18.5], [-1.16, 0.15, 18.51], [-15.93, 2.38, 18.09], [-3.54, 1.34, 18.12], [-14.02, 1.07, 17.83], [-1.67, 2.63, 17.95]], "relaxed_positions_A": [[-13.14, 0.0, 6.56], [-11.5, 2.32, 6.78], [-13.14, 2.32, 8.99], [-11.5, 4.65, 8.92], [-13.14, 0.0, 11.26], [-11.5, 2.32, 11.26], [-13.08, 2.35, 13.51], [-11.48, 4.64, 13.48], [-13.06, 0.18, 15.72], [-11.44, 2.79, 15.98], [-9.86, 0.0, 6.56], [-8.21, 2.32, 6.78], [-9.86, 2.32, 8.99], [-8.21, 4.65, 8.92], [-9.86, 0.0, 11.26], [-8.21, 2.32, 11.26], [-9.9, 2.37, 13.44], [-8.21, 0.05, 13.57], [-9.94, 0.43, 15.75], [-8.49, 2.68, 15.7], [-6.57, 0.0, 6.56], [-4.93, 2.32, 6.78], [-6.57, 2.32, 8.99], [-4.93, 4.65, 8.92], [-6.57, 0.0, 11.26], [-4.93, 2.32, 11.26], [-6.61, 2.32, 13.57], [-4.95, 4.58, 13.81], [-6.79, 0.08, 16.13], [-5.29, 2.29, 15.97], [-3.28, 0.0, 6.56], [-1.64, 2.32, 6.78], [-3.29, 2.32, 8.99], [-1.64, 4.65, 8.92], [-3.29, 0.0, 11.26], [-1.64, 2.32, 11.26], [-3.32, 2.21, 13.67], [-1.62, 4.55, 13.69], [-3.1, 3.96, 16.16], [-1.6, 1.68, 15.95], [-16.43, 0.0, 6.56], [-14.78, 2.32, 6.78], [-16.43, 2.32, 8.99], [-14.79, 4.65, 8.92], [0.0, 0.0, 11.26], [-14.79, 2.32, 11.26], [-16.39, 2.28, 13.69], [-14.78, 4.64, 13.57], [-16.02, 4.57, 16.12], [-14.44, 2.4, 15.84], [-9.26, 0.18, 29.35], [-13.37, 3.44, 29.35], [-7.34, 3.59, 29.27], [-11.45, 0.03, 29.27], [-9.79, 2.38, 28.8], [-5.68, 1.24, 28.8], [-7.94, 1.06, 28.66], [-12.05, 2.56, 28.66], [-7.14, 0.2, 27.31], [-11.25, 3.42, 27.31], [-13.5, 3.55, 27.08], [-9.39, 0.06, 27.08], [-7.73, 2.39, 26.69], [-11.84, 1.22, 26.69], [-5.86, 1.1, 26.49], [-9.97, 2.52, 26.49], [-13.29, 0.2, 25.16], [-9.18, 3.41, 25.16], [-11.42, 3.55, 24.96], [-7.31, 0.06, 24.96], [-5.65, 2.39, 24.53], [-9.77, 1.23, 24.53], [-12.0, 1.09, 24.34], [-7.9, 2.52, 24.34], [-11.23, 0.2, 23.01], [-7.12, 3.42, 23.0], [-9.36, 3.54, 22.82], [-13.46, 0.06, 22.81], [-11.81, 2.38, 22.37], [-7.71, 1.22, 22.4], [-9.94, 1.08, 22.17], [-5.83, 2.53, 22.2], [-9.15, 0.18, 20.85], [-13.27, 3.4, 20.81], [-7.27, 3.54, 20.66], [-11.37, 0.03, 20.62], [-9.72, 2.35, 20.18], [-5.61, 1.26, 20.25], [-7.85, 1.07, 20.05], [-11.97, 2.5, 20.0], [-7.03, 0.22, 18.72], [-11.16, 3.34, 18.65], [-13.46, 3.48, 18.44], [-9.29, 0.01, 18.53], [-7.6, 2.39, 18.18], [-11.79, 1.12, 18.16], [-5.72, 1.13, 18.02], [-9.85, 2.36, 17.87], [-1.05, 0.18, 29.35], [-5.15, 3.44, 29.35], [-15.55, 3.59, 29.27], [-3.23, 0.03, 29.27], [-1.57, 2.38, 28.8], [-13.89, 1.24, 28.8], [-16.16, 1.06, 28.66], [-3.84, 2.56, 28.66], [-15.36, 0.2, 27.31], [-3.04, 3.42, 27.31], [-5.28, 3.55, 27.08], [-1.17, 0.06, 27.08], [-15.95, 2.39, 26.69], [-3.62, 1.22, 26.69], [-14.07, 1.1, 26.49], [-1.75, 2.52, 26.49], [-5.07, 0.2, 25.16], [-0.97, 3.41, 25.16], [-3.21, 3.55, 24.96], [-15.53, 0.06, 24.96], [-13.87, 2.39, 24.53], [-1.55, 1.23, 24.53], [-3.79, 1.09, 24.34], [-16.11, 2.52, 24.34], [-3.01, 0.2, 23.01], [-15.33, 3.42, 23.0], [-1.14, 3.55, 22.83], [-5.25, 0.08, 22.83], [-3.6, 2.4, 22.41], [-15.92, 1.22, 22.39], [-1.72, 1.1, 22.2], [-14.04, 2.52, 22.16], [-0.94, 0.21, 20.86], [-5.04, 3.44, 20.88], [-15.49, 3.54, 20.64], [-3.17, 0.11, 20.67], [-1.52, 2.41, 20.24], [-13.85, 1.21, 20.17], [-16.09, 1.08, 20.04], [-3.75, 2.58, 20.07], [-15.33, 0.19, 18.66], [-2.98, 3.49, 18.74], [-5.21, 3.58, 18.56], [-1.17, 0.14, 18.56], [-15.95, 2.37, 18.15], [-3.56, 1.33, 18.16], [-14.02, 1.07, 17.88], [-1.68, 2.63, 18.0]], "largest_force_eV_per_A": 0.014}, "run_times": ["structure search with the learned potential PET-MAD and D3 (146 atoms): 201 s on 16 vCPUs (AMD EPYC).", "r²SCAN+rVV10 relaxation of a slab in our DFT code, 3 runs (50 to 146 atoms): 40 to 297 s each on 16 vCPUs (AMD EPYC).", "r²SCAN+rVV10 single point of a slab in our DFT code, 3 runs (50 to 146 atoms): 42 to 226 s each on 16 vCPUs (AMD EPYC)."]}